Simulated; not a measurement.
{"formula": "HgCo(CO3)2", "space_group": "R-3", "property": "effective masses", "method": {"name": "r²SCAN+U without spin–orbit coupling or phonons, as the bare bands' conductivity masses, averaged over each edge's carriers at 300 K", "program": "The DFT code and BoltzTraP2 26.3.1", "known_error": "We have no test on magnets, whose masses depend strongly on the functional and the U."}, "notes": ["A carrier's mass is the harmonic mean over directions.", "The distance to the next band is the least at one k-point, among the states within 0.1 eV of the edge.", "The masses are averaged over magnetic domains.", "The moments are held in their order, which a real crystal may have lost at 300 K. Another order, even of nearly the same energy, can halve or double a heavy mass.", "These masses can depend strongly on the U, and with the same U two codes differed by a quarter in one of our tests. Real carriers in such a crystal may hop as small polarons, which are left out.", "The remaining notes are on the crystal's structure and ground state.", "In our tests on oxides, the gap in r²SCAN with a U missed measured ones by 0.5 eV on average, and was about as often too wide as too narrow.", "r²SCAN+U can choose the wrong magnetic order, or give one to a crystal that really has none."], "structure": {"cell": {"a": 4.852, "c": 15.811}, "sites": [["Hg", "3a", 0, 0, 0], ["Co", "3b", 0, 0, 0.5], ["C", "6c", 0, 0, 0.2427], ["O", "18f", 0.0296, 0.2785, 0.2433]], "relaxed_in": "r²SCAN+U (U = 2.3 eV on Co)", "starting_structure": "a calculated one from the Alexandria database"}, "values": {"electron_mass_mₑ": 0.91, "electron_masses_by_direction_mₑ": {"in the ab plane": 0.64, "along c": 5.3}, "electron_density_of_states_mass_mₑ": 1.2, "effective_density_of_conduction_states_at_300_K_per_cm3": 3.5e+19, "distance_to_the_next_conduction_band_of_its_spin_eV": 0.94, "hole_mass_mₑ": 2.0, "hole_masses_by_direction_mₑ": {"in the ab plane": 1.7, "along c": 3.7}, "hole_density_of_states_mass_mₑ": 3.9, "effective_density_of_valence_states_at_300_K_per_cm3": 1.9e+20, "distance_to_the_next_valence_band_of_its_spin_eV": 0.05}, "ground_state": {"method": "r²SCAN+U", "program": "dft", "energy_above_hull_meV_per_atom": 0, "magnetic_order": "antiferromagnetic"}, "notes_on_the_results": {"notes": ["The magnetic cell is twice as large as the crystal's primitive cell. That folds the bands, so the next band can be the same one, brought from another wavevector."]}, "run_times": {"this_property": ["r²SCAN+U single point with band energies, 5 runs (20 atoms, 256 k-points, spin-polarised): from 26 s (bands at 320 k-points) to 71 s (bands at 268 k-points) on 16 vCPUs, summing to 3.9 min.", "BoltzTraP2, band interpolation and Boltzmann transport (20 atoms, 8 bands, 667 irreducible k-points): 23 s on 4 vCPUs (Intel Xeon).", "Together these used 64 vCPU-minutes."]}}